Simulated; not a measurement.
{"formula": "Zr8Co2N", "space_group": "C2/m", "property": "surface energy and work function", "of": {"face": "(1 0 0)", "terminations": ["Zr, with N at 0.24 Å beneath it as cut", "Zr, with Zr at 0.90 Å and Co at 1.36 Å beneath it as cut"]}, "method": {"name": "r²SCAN on a slab", "program": "dft", "known_error": "In our r²SCAN tests, work functions were 0.2 eV too low on average and up to 0.7 (37 faces of 16 crystals), and five elements' mean surface energies within 21% of measurement; compounds' are untested."}, "notes": ["The slab has no spin, so any moment that Co would take up at the face is left out.", "The surface stress is rough: in our test on one face of a metal, it went from 0.8 to 1.9 N/m with the mesh and the thickness.", "The cut breaks 38.4 Zr–Zr (2.94 to 3.34 Å), 3.8 Zr–Co (3.16 Å) and 3.8 Zr–N (2.39 Å) bonds per nm², for the two new faces together.", "The slab's two sides differ, so its energy and stress are their means, and any pair of numbers is in the order of the terminations.", "The slab is bare and stoichiometric. A learned potential (PET-OMat) chose its cut and starting positions, from which r²SCAN relaxed it, with its middle held. A reconstruction may have been missed, and no other thickness was tried."], "values": {"mean_surface_energy_J_per_m2": 1.76, "work_function_eV": [3.31, 3.18], "mean_tensile_surface_stress_averaged_over_directions_N_per_m": 1.0, "outer_atoms_move_out_from_slab_middle_A": [{"Zr": -0.2}, {"Zr": -0.03}]}, "structure": {"cell": {"a": 16.032, "b": 3.291, "c": 7.916, "beta": 95.82}, "sites": [["Zr", "4i", 0.0915, 0, 0.5411], ["Zr", "4i", 0.148, 0, 0.9857], ["Zr", "4i", 0.2886, 0, 0.6657], ["Zr", "4i", 0.4852, 0, 0.8077], ["Co", "4i", 0.323, 0, 0.2537], ["N", "2a", 0, 0, 0]], "relaxed_in": "r²SCAN", "starting_structure": "a calculated one from the Alexandria database", "slab": {"atoms": 22, "thickness_A": 15.9, "surface_cell": {"a": 3.29, "b": 7.92, "gamma": 90.0}}}, "ground_state": {"method": "r²SCAN", "program": "dft", "energy_above_hull_meV_per_atom": 30, "magnetic_order": "none"}, "run_times": {"this_property": ["The learned potential PET-OMat, first guess at the structure, which DFT may not use (11 atoms): 7 s on 4 vCPUs (AMD EPYC).", "The learned potential PET-OMat, screening and relaxations of candidate slabs, 3 runs (at most 112 atoms): from 33 s (1 face) to 3.6 min (14 faces) on 16 vCPUs, summing to 4.7 min.", "r²SCAN relaxation in a fixed cell, 3 runs (22 atoms, cell with vacuum): from 33 s (44 k-points, 6 steps) to 70 s (55 k-points, 7 steps) on 16 vCPUs, summing to 2.5 min.", "r²SCAN single point, 6 runs: from 27 s (11 atoms, 1,105 k-points) to 80 s (22 atoms, 119 k-points, cell with vacuum) on 16 vCPUs, summing to 5.0 min.", "Together these used 3.3 vCPU-hours.", "These runs were for 3 cuts of its faces together."]}}